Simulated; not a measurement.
{"formula": "KPu2Cl7", "space_group": "Cmmm", "property": "magnetic ground state among collinear orders", "method": {"name": "r²SCAN+rVV10", "program": "dft", "known_error": "On compounds of Ce, Yb and the actinides in our tests, it told rightly whether a magnet has a net moment or is an antiferromagnet in 29 of 41, and gave moments to 30 of 43 that have no magnetic order."}, "notes": ["The moments are spins alone, and a site's is that within a sphere whose radius is about 0.4 of its atom's shortest bond.", "The values with spin–orbit coupling rest on a further run, with no atom moved and the spins started along c. All the others leave it out. A small change in an actinide's spin doesn't show that the coupling matters little.", "A partly filled 5f shell has several states in r²SCAN, and a calculation can end in one that is up to 0.1 eV per atom above the lowest, with another gap and another ranking of the magnetic orders.", "The moments on plutonium are the spins alone, without the orbital moment, which opposes the spin and is usually as large or larger. The real moments on plutonium, and their order, may be quite different, or they may vanish. With five 5f electrons plutonium's real moment is about 1 μB at most, and with six it is zero, so a larger spin here doesn't mean a larger real moment.", "The fillings of the 5f orbitals in these states weren't compared, so some of the difference between them may not be a coupling of the spins.", "r²SCAN puts the filled 5f levels of plutonium too high and the empty ones too low, so the real gap may be much wider than r²SCAN's, as it was by 1.5 to 2 eV in our tests of three dioxides.", "With spin–orbit coupling a gap in r²SCAN+rVV10 is usually too narrow, so it needn't be nearer the real one than the gap without."], "caution": "Some of these results are doubtful; see the notes after them.", "structure": {"cell": {"a": 8.643, "b": 13.801, "c": 5.372}, "sites": [["K", "2a", 0, 0, 0], ["Pu", "4j", 0, 0.3026, 0.5], ["Cl", "2c", 0.5, 0, 0.5], ["Cl", "4i", 0, 0.2861, 0], ["Cl", "8q", 0.1871, 0.1364, 0.5]], "relaxed_in": "r²SCAN+rVV10", "starting_structure": "a calculated one from the Alexandria database"}, "values": {"magnetic_order": "antiferromagnetic", "kind_of_order_is_decided_in_this_method": true, "net_moment_μB_per_formula_unit": 0.0, "site_moments_μB": {"Pu": [4.69, -4.69]}, "with_spin_orbit": {"sizes_of_spin_moments_μB": {"Pu": 4.52}}, "without_it_on_the_same_k_points": {"sizes_of_spin_moments_μB": {"Pu": 4.69}}, "list_of_orders": [{"order": "the ground state's order (spins opposed in half of the Pu–Pu pairs at 4.56 Å, all at 5.37 Å and none at 5.45 Å)", "energy_meV_per_magnetic_atom": -147}, {"order": "spins opposed in none of the Pu–Pu pairs at 4.56 Å, all at 5.37 Å and none at 5.45 Å", "energy_meV_per_magnetic_atom": -147}, {"order": "spins opposed in all of the Pu–Pu pairs at 4.56 Å, all at 5.37 Å and all at 5.45 Å", "energy_meV_per_magnetic_atom": -146}, {"order": "spins opposed in none of the Pu–Pu pairs at 4.56 Å, all at 5.37 Å and all at 5.45 Å", "energy_meV_per_magnetic_atom": -146}, {"order": "parallel spins", "energy_meV_per_magnetic_atom": 0}]}, "ground_state": {"method": "r²SCAN+rVV10", "program": "dft", "energy_above_hull_meV_per_atom": 91}, "notes_on_the_results": {"notes": ["By their coarse meshes of k-points, the list's energies can be several meV off.", "Spins are opposed in half of the Pu–Pu pairs at 4.56 Å and in all at 5.37 Å. The spins form (111) layers 1.7 to 2.6 Å apart, two up and two down. The pairs that Cl bridges at over 140° are Pu–Cl–Pu at 5.37 Å (170°), all opposed; and Pu–Cl–Pu at 5.45 Å (180°), all parallel.", "This is the lowest state found from 20 collinear starts. The list's distances and energies, per Pu, are from rougher runs with fewer k-points, on one structure close to the final one. With the two compared states relaxed and with the full k-points, this state lies 135 meV per Pu below parallel spins. The list leaves out further states, from −42 up."]}}